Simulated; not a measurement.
{"formula": "La2CuPdO6", "space_group": "R-3", "property": "magnetic ground state among collinear orders", "method": {"name": "r²SCAN", "program": "dft", "known_error": "On oxides and halides that come out as metals without a U in our tests, it told rightly whether a magnet has a net moment or is an antiferromagnet in 25 of 44, and gave moments to 32 of 38 that have no magnetic order. Its competing phases and elements may have used any of our builds. Put on one zero, their energies agreed within 0.13 meV per atom in nine of ten, but about one magnetic run in fifty ended in another state."}, "notes": ["The moments are spins alone, and a site's is that within a sphere whose radius is about 0.4 of its atom's shortest bond.", "r²SCAN binds monovalent Cu in oxides too weakly against divalent Cu and the metal, by about 0.1 eV for each Cu atom in our test against measurement. So it makes Cu₂O unstable against CuO and Cu, though the real one is stable.", "Without a U, r²SCAN can turn an insulating oxide or halide with moments into a metal.", "r²SCAN can give a metal moments that are too large, or that the real one lacks, and can choose the wrong order."], "caution": "Some of these results are doubtful; see the notes after them.", "structure": {"cell": {"a": 5.647, "c": 13.242}, "sites": [["La", "6c", 0, 0, 0.2494], ["Cu", "3a", 0, 0, 0], ["Pd", "3b", 0, 0, 0.5], ["O", "18f", 0.0019, 0.4266, 0.7497]], "relaxed_in": "r²SCAN", "starting_structure": "a calculated one from the Alexandria database"}, "values": {"magnetic_order": "ferromagnetic", "kind_of_order_is_decided_in_this_method": true, "net_moment_μB_per_formula_unit": 1.0, "magnetisation_T": 0.096, "site_moments_μB": {"Cu": 0.68, "Pd": -0.08, "O": 0.07}, "spin_polarisation_at_fermi_level_percent": -100, "whole_band_gap_of_the_insulating_spin_eV": 1.64, "list_of_orders": [{"order": "parallel spins", "energy_meV_per_magnetic_atom": 0}, {"order": "spins opposed in 2/3 of the Cu–Cu pairs at 5.49 Å", "energy_meV_per_magnetic_atom": 14.1}, {"order": "spins opposed in 1/6 of the Cu–Cu pairs at 5.49 Å", "energy_meV_per_magnetic_atom": 38}, {"order": "spins opposed in all of the Cu–Cu pairs at 5.49 Å", "energy_meV_per_magnetic_atom": 94}]}, "ground_state": {"method": "r²SCAN", "program": "dft", "energy_above_hull_meV_per_atom": 7}, "notes_on_the_results": {"notes": ["By their coarse meshes of k-points, the list's energies can be several meV off.", "The polarisation is averaged over about 0.1 eV, and is negative since it favours the minority spin.", "The crystal lies 7 meV per atom above another structure of this formula, one from Alexandria in space group P2_1/c.", "This is the lowest state found from 12 collinear starts. The list's distances and energies, per Cu, are from rougher runs with fewer k-points, on the structure relaxed from parallel spins. With the two compared states relaxed and with the full k-points, the best other state lies 19.8 meV per Cu higher. The list leaves out further states, from +96 up.", "The Cu ions lie on a symmetry axis and, by a rough count from the net moment, may have their d level partly filled. Uniform strains that split it led to no clearly lower state, but no run started from a Jahn–Teller distortion that alternates from ion to ion. So r²SCAN could have missed a gap that needs such a distortion, or an order of the orbitals or charges.", "It is a half-metal, with its gap in the majority spin."]}}